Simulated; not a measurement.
{"formula": "ZrFe6Ge6", "space_group": "Immm", "property": "orbital make-up of the electronic states", "method": {"name": "r²SCAN, with Löwdin's projections of the states", "program": "our DFT code", "known_error": "In our tests on 61 crystals, our DFT code and VASP agreed within 0.05 eV on a centre and 1 point on a share nine times in ten, but another choice of orbitals often changes a share by 10 to 60% of itself, and typically moves a centre by 0.1 eV, or by 0.3 for an early metal's d and 0.7 for a metal's p."}, "notes": ["Our DFT code projects the states on free atoms' orbitals, made orthogonal by Löwdin's method, and our own script averages over energy, so counts and shares are approximate.", "A shell's centre is the mean energy of the middle 80% of its filled states, over all its element's atoms, and its marks are the means around their 10% and 90% points. Its count includes its share of the bonds, so a formally empty shell has one too.", "Energies are from the Fermi level, and states are counted down to −12 eV, or −17 for Zr 4d, Ge 4s and Ge 4p. A shell may have gaps between its marks, so its centre is a mean and needn't be a level. Weight in a distant band can pull a mark far out, and the centre too.", "Densities of states are of both spins, and are converged to about 5%, except beside narrow peaks and in dips. Those at the Fermi level are averaged over about 0.1 eV, so beside a steep edge they take in its tail.", "The rest of the states lies in shells that aren't named, such as most elements' outer s, or in no orbital, as between the atoms. Most metals' empty p shells aren't projected on, so their neighbours' counts and shares take in part of that weight.", "The remaining notes are on the crystal's structure and ground state.", "r²SCAN puts the magnetic metals Cr, Fe and Co too low in energy beside many of their compounds, so one that has been made can seem unstable, most of all where that element is among its competing phases.", "r²SCAN can give a metal moments that are too large, or that the real one lacks, and can choose the wrong order."], "caution": "The crystal's structure or ground state is in some doubt; see the notes after the results.", "values": {"filled_shells": {"Zr 4d": {"electrons_per_atom": 3.3, "centre_eV": -2.82, "lower_mark_eV": -7.8, "upper_mark_eV": -0.4}, "Fe 3d": {"electrons_per_atom": 6.8, "centre_eV": -2.92, "lower_mark_eV": -5.0, "upper_mark_eV": -1.0}, "Ge 4s": {"electrons_per_atom": 1.4, "centre_eV": -9.4, "lower_mark_eV": -12.1, "upper_mark_eV": -4.3}, "Ge 4p": {"electrons_per_atom": 3.0, "centre_eV": -4.16, "lower_mark_eV": -8.3, "upper_mark_eV": -1.3}}, "states_at_the_fermi_level_per_eV_per_atom": 0.36, "mean_states_per_eV_per_atom_in_ranges_from_the_fermi_level": {"−1.5 to 0 eV": 0.56, "−0.3 to 0 eV": 0.44, "0 to 0.3 eV": 0.3, "0 to 1.5 eV": 0.73}, "shares_at_the_fermi_level_percent": {"Fe 3d": 57, "Ge 4p": 19, "Zr 4d": 16, "Ge 4s": 4, "the rest": 5}, "states_at_the_fermi_level_per_eV_per_atom_of_its_element": {"Zr 4d": 0.73, "Fe 3d": 0.44, "Ge 4s": 0.029, "Ge 4p": 0.15}}, "structure": {"cell": {"a": 5.084, "b": 8.09, "c": 8.792}, "sites": [["Zr", "2a", 0, 0, 0], ["Fe", "4h", 0, 0.2455, 0.5], ["Fe", "8k", 0.25, 0.25, 0.25], ["Ge", "4g", 0, 0.3419, 0], ["Ge", "4i", 0, 0, 0.3305], ["Ge", "4j", 0.5, 0, 0.1618]], "relaxed_in": "r²SCAN", "starting_structure": "a calculated one from the Alexandria database"}, "ground_state": {"method": "r²SCAN", "program": "our DFT code", "energy_above_hull_meV_per_atom": 17, "magnetic_order": "antiferromagnetic"}, "notes_on_the_results": {"notes": ["Within 1.5 eV of the Fermi level the density of states, per eV and atom and averaged over about 0.1 eV, is highest (1.26) at +1.15 eV. Within 1.5 eV of the Fermi level it is lowest (0.27) at +0.10 eV.", "The remaining notes are on the crystal's structure and ground state.", "The crystal lies 17 meV per atom above another structure of this formula, one from the Materials Project in space group P6/mmm."]}, "run_times": {"this_property": ["Our DFT code, r²SCAN single point with density of states (26 atoms, 140 k-points, 832-point k-mesh for the density of states, spin-polarised): 2.5 min on 16 vCPUs (AMD EPYC)."]}}